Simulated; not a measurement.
{"formula": "V3O2F5", "space_group": "Immm", "property": "magnetic ordering temperature, exchange couplings and magnons", "method": {"name": "r²SCAN+U (U = 1 eV on V) fit to collinear orders' energies, with a classical Monte Carlo", "program": "The DFT code and UppASD 6.0.2", "known_error": "On oxides and fluorides with a U it was mostly too low, and came within a quarter of the measured ordering temperature for 7 of 9 in our first test but only 1 of 11 in a second, where it gave 0.1 to 2 times the measured one, and it was far too high for a ferromagnetic iodide."}, "notes": ["These values belong to the calculated collinear order, which may well not be the real one, and another order would have others.", "The couplings are from the energies of collinear orders, with the relaxed crystal held. 25 runs were made, in cells of up to 40 atoms. The k-meshes have 30 to 72 points.", "The magnons are from linear spin-wave theory without anisotropy.", "The Curie–Weiss temperature is much rougher than an ordering temperature, and can have the wrong sign where couplings compete.", "A coupling's neighbours are the number of such pairs that an atom of its first site has, on average.", "With the same couplings, quantum spins S would have mean-field and Curie–Weiss temperatures (S + 1)/S times as large as these classical ones.", "With a U the couplings and magnons may still be too strong. Classical spins order too low, which can hide that in the temperature.", "An element's sites are numbered as they come in the structure.", "The remaining notes are on the crystal's structure and ground state.", "In our tests on five chlorides and bromides, the gap in r²SCAN with a U was up to 1.5 eV too narrow. We have tested no fluoride, whose gap may be several eV too narrow.", "r²SCAN+U can choose the wrong magnetic order, or give one to a crystal that really has none."], "caution": "The crystal's structure or ground state is in some doubt; see the notes after the results.", "structure": {"cell": {"a": 6.278, "b": 7.371, "c": 13.608}, "sites": [["V", "4i", 0, 0, 0.1155], ["V", "8k", 0.25, 0.25, 0.25], ["O", "8m", 0.2249, 0, 0.2088], ["F", "4e", 0.1931, 0, 0], ["F", "8l", 0, 0.219, 0.3338], ["F", "8l", 0, 0.2775, 0.149]], "relaxed_in": "r²SCAN+U (U = 1 eV on V)", "starting_structure": "a calculated one from the Alexandria database"}, "values": {"neel_temperature_K": 59, "mean_field_temperature_K": 106, "curie_weiss_temperature_K": 100, "model_keeps_the_order": true, "magnon_bandwidth_meV": 44, "fastest_magnon_speed_km_per_s": 1.3, "slowest_magnon_speed_km_per_s": 0.61, "mean_spins_with_what_they_induce_μB": {"V1": 2.0, "V2": 2.0}, "chief_couplings": [{"pair": "V1–V2", "distance_Å": 3.03, "neighbours": 4, "spins": "parallel", "J_meV": 6.21}, {"pair": "V1–V2", "distance_Å": 5.53, "neighbours": 4, "spins": "opposed", "J_meV": 0.03}, {"pair": "V2–V2", "distance_Å": 3.14, "neighbours": 2, "spins": "parallel", "J_meV": 3.98}, {"pair": "V2–V2", "distance_Å": 3.69, "neighbours": 2, "spins": "parallel", "J_meV": 3.89}, {"pair": "V2–V2", "distance_Å": 4.84, "neighbours": 2, "spins": "parallel", "J_meV": -0.15}, {"pair": "V2–V2", "distance_Å": 4.84, "neighbours": 2, "spins": "parallel", "J_meV": 0.03}, {"pair": "V1–V1", "distance_Å": 3.14, "neighbours": 1, "spins": "opposed", "J_meV": -2.29}, {"pair": "V1–V1", "distance_Å": 6.07, "neighbours": 4, "spins": "parallel", "J_meV": -0.2}]}, "ground_state": {"method": "r²SCAN+U", "program": "dft", "energy_above_hull_meV_per_atom": 115, "magnetic_order": "antiferromagnetic", "kind_of_order_is_decided_in_this_method": false}, "notes_on_the_results": {"notes": ["They are fitted to E = −Σ J e·e over pairs of unit vectors, so a positive J favours parallel spins. There are 16 couplings, out to 7.3 Å, which take in those of longer bonds. Of the couplings, 8 are too small to tell from none, and taken as none. The fit misses the energies by 0.03 meV per spin, where those energies span 19 meV per spin.", "All of one atom's couplings add up to: V1 +26.2, V2 +27.9 meV. In such a sum each counts as positive where it favours this order. In the model, parallel spins lie 0.67 meV per spin above this order, with the structure held.", "In the model this order is stable against every small turn, so no spiral, canting or other order lies lower.", "The remaining notes are on the crystal's structure and ground state.", "The magnetic order is undecided, since the lowest states are too close to rank with confidence.", "The gap depends on the order: in r²SCAN+U and on the same k-points, another state, with a net moment of 6.0 μB per formula unit, has a gap that is 0.14 eV narrower."]}, "run_times": {"this_property": ["r²SCAN+U single point, 25 runs (spin-polarised): from 10 s (20 atoms, 72 k-points) to 58 s (40 atoms, 30 k-points) on 16 vCPUs (AMD EPYC), summing to 11 min.", "UppASD, classical Heisenberg Monte Carlo temperature scan with the model's ground state and spin waves (12 spins and 74 couplings per cell, supercells of some thousands of spins): 43 s on 16 vCPUs (AMD EPYC).", "Together these used 3.1 vCPU-hours."]}}